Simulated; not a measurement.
{"formula": "CsZnCrCl6", "space_group": "P312", "property": "electric field gradients and quadrupole couplings", "method": {"name": "r²SCAN+U+rVV10 (U = 1 eV on Cr)", "program": "dft", "known_error": "In our tests on 74 crystals, none a known magnet or with a U, 83 quadrupole couplings lay typically 10% from the measured ones, but small ones can be far off, and in four salts with nearly degenerate d orbitals Fe's Mössbauer splittings were mostly 1.6 to 3 times too large."}, "notes": ["The gradients are for atoms at rest. Vzz is the tensor's principal value of largest size. A coupling is the size of eQVzz/h, for the isotope's tabulated quadrupole moment Q (Stone, IAEA, INDC(NDS)-0833, 2021).", "The gradients are those of the magnetic state, whose order, uneven filling of the orbitals or slight distortion can give a site a gradient or an asymmetry that the structure's symmetry forbids. Where it makes a site's atoms differ, the largest is given. An NQR line leaves out the hyperfine field of that order, which would split it.", "The remaining notes are on the crystal's structure and ground state.", "In our tests on five chlorides and bromides, the gap in r²SCAN with a U was up to 1.5 eV too narrow.", "r²SCAN+U+rVV10 can choose the wrong magnetic order, or give one to a crystal that really has none."], "caution": "Some of these results are doubtful; see the notes after them.", "structure": {"cell": {"a": 6.21, "c": 7.82}, "sites": [["Cs", "1a", 0, 0, 0], ["Zn", "1d", "1/3", "2/3", 0.5], ["Cr", "1f", "2/3", "1/3", 0.5], ["Cl", "6l", 0.3701, 0.0112, 0.326]], "relaxed_in": "r²SCAN+U+rVV10 (U = 1 eV on Cr)", "starting_structure": "a calculated one from the Alexandria database"}, "values": {"sites": {"Cs": {"Vzz_1e21_V_per_m2": -9.43, "asymmetry": 0.0, "isotope": "133Cs", "quadrupole_coupling_size_MHz": 0.782, "highest_NQR_line_MHz": 0.168}, "Zn": {"Vzz_1e21_V_per_m2": 0.42, "asymmetry": 0.02, "isotope": "67Zn", "quadrupole_coupling_size_MHz": 1.24, "highest_NQR_line_MHz": 0.372}, "Cr": {"Vzz_1e21_V_per_m2": 0.189, "asymmetry": 0.03, "isotope": "53Cr", "quadrupole_coupling_size_MHz": 0.685, "highest_NQR_line_MHz": 0.343}, "Cl": {"Vzz_1e21_V_per_m2": -10.4, "asymmetry": 0.84, "Vzz_axis": "at 88° to its shortest bond (to Cr)", "isotope": "35Cl", "quadrupole_coupling_size_MHz": 20.5, "highest_NQR_line_MHz": 11.4}}}, "ground_state": {"method": "r²SCAN+U+rVV10", "program": "dft", "energy_above_hull_meV_per_atom": 46, "magnetic_order": "antiferromagnetic", "kind_of_order_is_decided_in_this_method": false}, "notes_on_the_results": {"notes": ["By Löwdin's projections, Cl's p orbital along the axis of Vzz holds 1.94 electrons, and the two across it 1.79 each on average. These counts move charge from anions to cations, so they compare only between sites with like neighbours, and to about 0.03 electron. In our tests an imbalance of under 0.2 electron followed the gradient poorly.", "Where the asymmetry is near 1, Vzz's sign and axis say little.", "The remaining notes are on the crystal's structure and ground state.", "The magnetic order is undecided, since the lowest states are too close to rank with confidence.", "The gap depends on the order: in r²SCAN+U+rVV10 and on the same k-points, another state, with a net moment of 3.0 μB per formula unit, has a gap that is 0.07 eV narrower."]}, "run_times": {"this_property": ["r²SCAN+U+rVV10 single point with electric field gradients (18 atoms, 96 k-points, spin-polarised): 69 s on 16 vCPUs (Intel Xeon).", "r²SCAN+U+rVV10 single point (18 atoms, 96 k-points, spin-polarised): 73 s on 16 vCPUs (Intel Xeon).", "Together these used 38 vCPU-minutes."]}}